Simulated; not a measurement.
{"formula": "Hf2ON2", "space_group": "I4/mmm", "property": "point defect", "of": {"defect": "F on O's site"}, "method": {"name": "DD-RSH-CAM supercell at one k-point, with the atoms held where r²SCAN left them after a search in PBEsol, and corrected for its size", "program": "VASP 6.6.1, with our DFT code for the band gap and the permittivities, and pydefect 0.10.1 for the correction", "known_error": "Seventeen donors' levels were 0.19 eV from measured ones on average, but the six deeper than 0.1 eV were 0.4 off and the worst 1.7."}, "notes": ["Charges from +1 to −1 were calculated, in a supercell of 60 atoms whose images lie 10.9 Å apart. There, at one mean-value k-point, away from Γ, VASP relaxed nine defect structures with PBEsol, and then, with r²SCAN, the best at each charge that the defect held. A relaxation stops, often at its first step in the second functional, once it is predicted to gain under 4 meV more in the first or 8 meV in the second, and that gain is counted. One that runs out of steps may have up to 50 meV left. The size correction (after Kumagai and Oba) uses a static permittivity of 6.4 to 15.0 by axis.", "VASP then ran DD-RSH-CAM on four of the defect's structures and on the perfect cell, with the atoms held. Those are the states that were stable in r²SCAN or might become so, and the hybrid hasn't tested any other charge. The valence-band top is the perfect cell's highest level, moved by r²SCAN's step from its k-point to the true top, and the gap of 3.9 eV is DD-RSH-CAM's by our DFT code. These values leave out spin–orbit coupling, which hardly changes the ground state's gap. DD-RSH-CAM's share of exact exchange falls from 100% at short range to 20% at long range, which is the inverse of the crystal's electronic permittivity, and is half way between at 0.4 Å. Where a band edge is made of d levels whose shell isn't full, DD-RSH-CAM's gap can be far too wide: by 1 to 3 eV in the monoxides from MnO to NiO (Liu et al., 2020, J. Phys.: Condens. Matter 32, 015502). In our tests it is 0.7 eV too wide in TiO₂, whose shell is empty, and in LiCoO₂, whose cobalt has no moment, it is 6.5 eV where HSE06 gives 4.2.", "Only the nearest neighbours are listed, so longer bonds may be left out.", "A shallow level's depth isn't the hybrid's own, since the model takes its mass and permittivity from the study in r²SCAN.", "The remaining notes are on the crystal's structure and ground state.", "The gap in r²SCAN is typically 20 to 30% too narrow, by our tests."], "caution": "Some of these results are doubtful; see the notes after them.", "structure": {"cell": {"a": 3.991, "c": 10.852}, "sites": [["Hf", "4e", 0, 0, 0.179], ["O", "2a", 0, 0, 0], ["N", "4d", 0, 0.5, 0.25]], "relaxed_in": "r²SCAN", "starting_structure": "a calculated one from the Open Quantum Materials Database"}, "values": {"host_band_gap_eV": 3.86, "stable_charges": [1, 0], "transition_levels": [{"charges": "+1/0", "above_valence_band_eV": 3.82, "below_conduction_band_eV": 0.04, "kind": "shallow donor"}]}, "ground_state": {"method": "r²SCAN", "program": "our DFT code", "energy_above_hull_meV_per_atom": 46, "magnetic_order": "none"}, "notes_on_the_results": {"notes": ["As the Fermi level rises through the gap, the defect's charge goes from +1 to 0. (+1/0) is shallow: no deeper state of its electron was found, and a hydrogen-like model with a calculated band mass of 0.36 free-electron masses binds it by roughly 0.038 eV. No negative state was found to be stable in the gap (though the crossing (+1/−1) lies only 0.21 eV inside the conduction band).", "Counting from the valence-band top, the study from r²SCAN's energies, in HSE06's gap of 3.0 eV, has (+1/0) shallow, about 0.038 eV from the conduction-band bottom by a hydrogen-like model.", "At a charge of +1, it has 2 Hf at 2.04 Å, where O had 2 Hf at 1.94 Å.", "These further numbers aren't settled. Another state at a charge of 0 isn't counted, since some of the charge is in a band. If it is counted, then by DD-RSH-CAM's own states, at +1, 0 and −1, (+1/0) lies 0.02 eV inside the conduction band. The energy of so spread an electron depends on the cell. At its one k-point, the perfect crystal's lowest empty level lies 0.66 eV above the conduction-band bottom, and the electron gains up to 0.36 eV by exchange with itself.", "The remaining notes are on the crystal's structure and ground state.", "The crystal's relaxation began in space group C2/m with 5 atoms in the primitive cell, and ended within 0.03 Å of the higher symmetry of space group I4/mmm.", "The crystal lies 46 meV per atom above another structure of this formula, one from the Materials Project in space group P1."]}, "run_times": {"this_property": ["Our DFT code, r²SCAN DFPT permittivity and Born charges with their ground state (5 atoms, 192 k-points, 768-point k-mesh for the field's response in a reduced basis, 2,160-point k-mesh for the sum of the electric susceptibility): 5.5 min on 4 vCPUs (AMD EPYC).", "Our DFT code, RPA@r²SCAN dielectric matrix at one q-point with its ground state (5 atoms, 9 k-points, 776 empty bands, 150 eV screening cutoff): 9 s on 4 vCPUs (AMD EPYC).", "Our DFT code, DD-RSH-CAM single point (5 atoms, 128 k-points): 24 s on 16 vCPUs (AMD EPYC).", "Our DFT code, DD-RSH-CAM's screened stand-in single point with band energies (5 atoms, 128 k-points, bands at 5 k-points): 48 s on 16 vCPUs (AMD EPYC).", "Our DFT code, r²SCAN single point, 2 runs (5 atoms): 4 s (128 k-points) and 6 s (512 k-points) on 4 vCPUs (AMD EPYC).", "Our DFT code, HSE06 single point with band energies (5 atoms, 128 k-points, bands at 5 k-points): 42 s on 16 vCPUs (AMD EPYC).", "Our DFT code, r²SCAN single point with band energies (5 atoms, 243 k-points, bands at 4 k-points): 5 s on 4 vCPUs (AMD EPYC).", "Our DFT code, r²SCAN DFPT Γ-point phonons, permittivity and Born charges with their ground state (5 atoms, 192 k-points, 768-point k-mesh for the field's response in a reduced basis, 2,160-point k-mesh for the sum of the electric susceptibility): 2.3 min on 16 vCPUs (AMD EPYC).", "pydefect, finite-size charge corrections, 10 runs: 2 to 3 s each on 4 vCPUs, summing to 21 s.", "Its runs, timed or not, include those on the perfect crystal, and the semilocal search for the defect's structures."]}}